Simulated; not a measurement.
{"formula": "C12H20CoN2O12", "space_group": "P-1", "property": "orbital make-up of the electronic states", "method": {"name": "r²SCAN+U+rVV10 (U = 2.3 eV on Co), with Löwdin's projections of the states", "program": "our DFT code", "known_error": "In our tests on eleven compounds of Cr to Ni, VASP's U, which acts on other orbitals than our DFT code's, gave the d states 1 to 9 points more of the valence edge, in one made the lowest empty state another band's, and moved the d states' centre up by up to 0.4 eV and the anion's p down by up to 0.6 in the five where those were compared, while another choice of orbitals often changes a share by 10 to 60% of itself."}, "notes": ["Our DFT code projects the states on free atoms' orbitals, made orthogonal by Löwdin's method, and our own script averages over energy, so counts and shares are approximate.", "A shell's centre is the mean energy of the middle 80% of its filled states, over all its element's atoms, and its marks are the means around their 10% and 90% points. Its count includes its share of the bonds, so a formally empty shell has one too.", "Energies are from the valence-band top, and states are counted down to −12 eV. A shell may have gaps between its marks, so its centre is a mean and needn't be a level. Weight in a distant band can pull a mark far out, and the centre too.", "The U lowers the filled states of the shell that it acts on and raises the empty ones, so these figures depend on its size.", "The shares of the highest filled and the lowest empty state are means over any states that are degenerate with them. Those within 0.3 eV can differ, since a flatter band nearby can outweigh that state.", "The rest of the states lies in shells that aren't named, such as most elements' outer s, or in no orbital, as between the atoms. Most metals' empty p shells aren't projected on, so their neighbours' counts and shares take in part of that weight.", "The remaining notes are on the crystal's structure and ground state.", "In our tests on oxides, the gap in r²SCAN with a U missed measured ones by 0.5 eV on average, and was about as often too wide as too narrow.", "r²SCAN+U+rVV10 can choose the wrong magnetic order, or give one to a crystal that really has none.", "With a U, an order of the d orbitals can distort a crystal far more than it really does."], "caution": "Some of these results are doubtful; see the notes after them.", "structure": {"cell": {"a": 7.256, "b": 7.52, "c": 7.802, "alpha": 100.21, "beta": 102.99, "gamma": 94.92}, "sites": [["N", "2i", 0.381, 0.2946, 0.7703], ["H", "2i", 0.0428, 0.926, 0.3321], ["H", "2i", 0.0678, 0.3737, 0.1105], ["H", "2i", 0.0821, 0.6786, 0.0816], ["H", "2i", 0.084, 0.9135, 0.6579], ["H", "2i", 0.2199, 0.696, 0.7679], ["H", "2i", 0.2952, 0.2911, 0.3318], ["H", "2i", 0.3292, 0.4871, 0.972], ["H", "2i", 0.3516, 0.1173, 0.0292], ["H", "2i", 0.3738, 0.9544, 0.1281], ["H", "2i", 0.4083, 0.1029, 0.5572], ["Co", "1a", 0, 0, 0], ["C", "2i", 0.1936, 0.6382, 0.4036], ["C", "2i", 0.2511, 0.5139, 0.531], ["C", "2i", 0.2596, 0.5667, 0.713], ["C", "2i", 0.3014, 0.343, 0.4717], ["C", "2i", 0.3205, 0.4545, 0.8298], ["C", "2i", 0.3656, 0.2359, 0.5924], ["O", "2i", 0.0168, 0.727, 0.9766], ["O", "2i", 0.0352, 0.9997, 0.7404], ["O", "2i", 0.1587, 0.7941, 0.4664], ["O", "2i", 0.1873, 0.5787, 0.2399], ["O", "2i", 0.2981, 0.0549, 0.1119], ["O", "2i", 0.4582, 0.1998, 0.8849]], "relaxed_in": "r²SCAN+U+rVV10 (U = 2.3 eV on Co)", "starting_structure": "a measured one from the Crystallography Open Database"}, "values": {"filled_shells": {"N 2p": {"electrons_per_atom": 2.4, "centre_eV": -7.22, "lower_mark_eV": -11.3, "upper_mark_eV": -3.4}, "H 1s": {"electrons_per_atom": 0.5, "centre_eV": -7.01, "lower_mark_eV": -9.7, "upper_mark_eV": -4.1}, "Co 3d": {"electrons_per_atom": 7.2, "centre_eV": -2.03, "lower_mark_eV": -5.2, "upper_mark_eV": -0.1}, "C 2p": {"electrons_per_atom": 2.6, "centre_eV": -5.5, "lower_mark_eV": -10.3, "upper_mark_eV": -1.5}, "O 2p": {"electrons_per_atom": 4.9, "centre_eV": -3.92, "lower_mark_eV": -8.1, "upper_mark_eV": -1.1}}, "shares_within_0.3_eV_of_the_valence_band_top_percent": {"Co 3d": 83, "O 2p": 15, "C 2p": 1, "the rest": 1}, "shares_within_0.3_eV_of_the_conduction_band_bottom_percent": {"C 2p": 54, "O 2p": 22, "N 2p": 20, "H 1s": 1, "the rest": 3}, "shares_of_the_highest_filled_state_percent": {"Co 3d": 82, "O 2p": 16, "C 2p": 1, "the rest": 1}, "shares_of_the_lowest_empty_state_percent": {"C 2p": 53, "O 2p": 22, "N 2p": 22, "H 1s": 1, "the rest": 3}}, "ground_state": {"method": "r²SCAN+U+rVV10", "program": "our DFT code", "energy_above_hull_meV_per_atom": 198, "magnetic_order": "antiferromagnetic", "kind_of_order_is_decided_in_this_method": false}, "notes_on_the_results": {"notes": ["What a shell has below the lowest energy that is counted, as in the 2s bands of N, O and F, is left out, so its count can be short. That limit may run through a band here, so the marks and centres of N 2p and C 2p may depend on it.", "The remaining notes are on the crystal's structure and ground state.", "Its volume ends 6% smaller than in the measured structure from which it began. The calculation leaves out thermal and zero-point expansion.", "The crystal's relaxation began in space group C2/m with 47 atoms in the primitive cell, and didn't keep that symmetry.", "The magnetic order is undecided, since the orders that were compared may have ended in different structures or states.", "The electrons with a U may settle in several states, and this is the lowest that a search found in this cell."]}, "run_times": {"this_property": ["Our DFT code, r²SCAN+U+rVV10 single point with density of states (94 atoms, 3×3×3 k-mesh, 294-point k-mesh for the density of states, spin-polarised): 8.7 min on 16 vCPUs (AMD EPYC)."]}}